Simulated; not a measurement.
{"material": "an amorphous solid of 80.0% TeO₂, 10.0% Li₂O, 10.0% Nb₂O₅ by moles", "nominal_atomic_percent": {"Li": 5.88, "Nb": 5.88, "O": 64.71, "Te": 23.53}, "how_its_cells_were_made": "The learned potential PET-MAD-S 1.6 cooled 6 melts of about 102 atoms (starting temperature 3500 to 3700 K) at 96 to 100 K/ps, with its pressure corrected to DFT's, to 45% of their starting temperature, and then to 300 K in a few ps. VASP, in r²SCAN+rVV10 without spin, then relaxed each glass's atoms and volume at 0 K. Springs kept the hot anions from pairing. So fast a quench leaves more disorder than a real glass has, and the composition may really crystallise or unmix.", "cell": "Number 3 of 6. One cell's values scatter about the glass's.", "atoms_in_the_cell": {"Li": 6, "Nb": 6, "O": 66, "Te": 24}, "structure": {"method": "A learned potential's quench, last relaxed in r²SCAN+rVV10 by our DFT code.", "cubic_cell_side_angstrom": 11.697, "positions_angstrom": {"Li": [[8.54, 11.53, 0.43], [6.48, 5.06, 6.03], [6.11, 2.42, 1.45], [7.31, 3.57, 3.86], [9.62, 1.87, 2.66], [4.57, 3.88, 3.44]], "Nb": [[5.39, 5.92, 1.4], [8.94, 2.52, 6.15], [0.46, 3.07, 0.85], [4.87, 8.28, 9.72], [10.79, 10.75, 3.13], [6.95, 7.98, 4.34]], "O": [[8.36, 4.43, 5.39], [9.8, 6.43, 6.4], [1.43, 10.22, 8.32], [5.65, 3.55, 4.99], [5.16, 6.53, 8.82], [5.55, 1.64, 8.94], [8.17, 2.43, 1.22], [0.19, 10.71, 1.65], [4.94, 8.78, 11.41], [3.23, 4.84, 9.24], [7.1, 0.28, 10.79], [0.97, 6.72, 6.59], [8.35, 1.85, 4.28], [6.28, 4.4, 1.95], [4.12, 5.67, 11.51], [2.97, 7.66, 9.86], [7.4, 5.25, 9.17], [7.04, 11.47, 5.64], [0.63, 2.65, 7.67], [9.46, 0.77, 6.66], [2.43, 2.07, 1.06], [9.64, 3.34, 7.73], [2.22, 7.28, 0.94], [11.48, 6.63, 2.28], [4.67, 9.85, 8.69], [4.61, 11.25, 3.51], [9.1, 10.74, 4.56], [7.45, 8.72, 5.87], [3.63, 11.3, 1.12], [1.38, 4.22, 4.98], [11.45, 1.33, 0.44], [9.04, 4.3, 2.89], [9.11, 11.67, 2.3], [5.72, 6.6, 5.13], [10.64, 3.12, 5.15], [10.5, 3.92, 0.55], [4.98, 8.86, 4.46], [10.03, 10.81, 11.18], [0.0, 0.64, 9.4], [2.81, 0.81, 10.26], [4.64, 2.12, 2.72], [6.93, 9.59, 3.17], [5.45, 4.18, 7.5], [3.92, 8.24, 6.76], [7.25, 2.39, 6.9], [1.27, 3.19, 10.79], [6.0, 7.28, 2.43], [0.52, 11.68, 6.5], [8.39, 6.76, 4.01], [3.59, 5.57, 6.1], [6.19, 10.94, 1.17], [3.22, 2.93, 6.52], [11.07, 8.97, 6.86], [11.5, 5.16, 8.7], [0.42, 3.02, 2.79], [9.13, 6.91, 0.8], [0.17, 10.03, 4.48], [7.42, 11.31, 8.19], [1.56, 4.73, 1.14], [3.84, 5.53, 2.53], [9.97, 8.97, 2.56], [6.64, 6.25, 11.53], [3.42, 11.11, 6.41], [5.02, 1.65, 0.06], [11.11, 0.9, 3.7], [6.93, 8.23, 9.62]], "Te": [[3.21, 2.44, 11.01], [1.49, 0.45, 8.2], [11.12, 3.33, 8.94], [7.35, 1.25, 9.13], [3.9, 7.21, 5.13], [4.84, 10.02, 6.72], [5.19, 11.51, 11.3], [8.61, 4.22, 1.07], [11.14, 7.05, 7.58], [5.16, 2.52, 6.46], [8.55, 10.73, 6.57], [1.82, 6.14, 2.36], [2.1, 4.53, 6.72], [5.12, 9.77, 2.4], [7.68, 0.11, 3.69], [2.44, 6.05, 10.66], [3.34, 0.83, 2.58], [10.63, 7.92, 1.16], [0.52, 2.29, 4.55], [1.0, 9.8, 6.31], [7.92, 6.75, 10.23], [5.31, 4.75, 9.33], [9.69, 5.5, 4.57], [0.07, 11.32, 11.29]]}}, "density": {"method": "The volume that VASP's r²SCAN+rVV10 gave after the learned potential's quench.", "known_error": "It was 4% from the measured density (root mean square) in 45 oxide glasses and dense films.", "g_per_cm3": 4.89}, "thermal_conductivity": {"method": "Calculated by the harmonic theory of Allen and Feldman, in r²SCAN+rVV10 without spin, by our plane-wave PAW DFT code. That relaxed the cell's atoms again at its volume, to 0.003 eV/Å, and found its force constants by perturbation theory, at 500 eV and Γ. They were interpolated to 4×4×4 wavevectors, with the long-ranged forces of the Born charges. A mode's diffusivity sums its couplings to the others by the heat flux, and we gave that sum's delta function a Gaussian's standard deviation of 0.97 meV, which is four spacings of the lower half of the modes. The modes have Bose–Einstein statistics, and the structure is frozen at every temperature. Anharmonicity, the long free paths of sound waves, any electrons' heat and a film's interfaces are left out.", "known_error": "It usually reads low, and it failed its check on films. For about 55 bulk oxide glasses at room temperature, it gave a median 0.8 of the measured value, and 0.65 to 1.1 for eight in ten. About a quarter of those were measured as diffusivities, which we multiplied by our own heat capacities. For 19 oxide and nitride films the median was 0.8 too, but that range was 0.5 to 1.6, and it predicted the changes between one laboratory's films no better than assuming none. In–Zn and In–Ga–Zn oxides read 0.45 to 0.75, and no oxide of Hf or Zr could be checked. Other temperatures are nearly unchecked, and the cold values can be much lower still, as Si₃N₄'s was at 100 K.", "at_300_k_w_per_m_k": 0.506, "along_x_y_and_z_at_300_k_w_per_m_k": [0.497, 0.512, 0.509], "by_temperature_w_per_m_k": {"100 K": 0.281, "150 K": 0.368, "200 K": 0.429, "250 K": 0.474, "300 K": 0.506, "400 K": 0.548, "500 K": 0.572, "600 K": 0.587}}, "dielectric_response": {"method": "Perturbation theory in r²SCAN+rVV10 by our DFT code, on a shifted 2×2×2 mesh, with the ions' part from the harmonic modes at Γ. One soft mode can dominate that part in a cell.", "known_error": "These weren't themselves checked against measurements. In 356 oxide cells both constants were a median 2% above those of a method in VASP, whose static constant erred by about 25% against measured oxides. That one was 1.6 to 1.8 times too high for five of nine films with much La or Zr, and only 0.4 to 0.6 of the four highest measured constants, those of Nb₂O₅, SrTa₂O₆, LaLuO₃ and a bismuth borate.", "electronic_dielectric_constant": 4.19, "static_dielectric_constant": 23.8, "mean_born_charges_e": {"Li": 1.16, "Nb": 6.03, "O": -2.2, "Te": 4.25}}, "run_times": ["r²SCAN+rVV10 relaxation, perturbation theory with a field and Allen–Feldman sums in our DFT code (102 atoms): 739 s on 16 vCPUs (AMD EPYC)."]}